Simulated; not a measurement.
{"material": "amorphous Si₄₂Se₅₈", "nominal_atomic_percent": {"Se": 58.0, "Si": 42.0}, "how_its_cells_were_made": "A learned potential (a NEP) cooled 6 melts of about 100 atoms (starting temperature 1200 K) at 0.7 K/ps, under 0.3 GPa, and another, PET-MAD, annealed them. VASP, in r²SCAN+rVV10 without spin, then relaxed each glass's atoms and volume at 0 K. The melts were cooled under a load, which was chosen to bring six trial glasses near their measured densities. So fast a quench leaves more disorder than a real glass has, and the composition may really crystallise or unmix.", "cell": "Number 2 of 6. One cell's values scatter about the glass's.", "atoms_in_the_cell": {"Se": 58, "Si": 42}, "structure": {"method": "A learned potential's quench, last relaxed in r²SCAN+rVV10 by our DFT code.", "cubic_cell_side_angstrom": 14.154, "positions_angstrom": {"Se": [[2.94, 1.27, 4.01], [12.23, 3.49, 6.56], [6.29, 7.12, 12.77], [0.34, 8.73, 7.85], [2.46, 11.76, 8.42], [11.68, 11.45, 4.73], [4.22, 5.02, 10.7], [2.36, 7.57, 13.44], [14.13, 5.94, 5.66], [2.0, 2.15, 14.01], [5.39, 0.45, 13.39], [9.04, 8.85, 13.55], [3.48, 8.47, 6.0], [0.55, 10.0, 11.4], [7.65, 3.61, 11.91], [4.8, 4.15, 0.04], [11.23, 10.34, 8.18], [11.78, 2.28, 10.45], [13.13, 0.48, 13.57], [1.43, 11.4, 4.97], [13.43, 13.52, 7.4], [6.99, 11.07, 0.99], [3.93, 8.71, 10.19], [13.67, 0.1, 3.85], [12.35, 6.03, 9.17], [13.81, 9.66, 1.2], [8.58, 13.15, 8.51], [3.97, 10.89, 13.01], [9.44, 0.36, 12.67], [5.88, 2.08, 9.43], [8.05, 13.13, 3.99], [2.99, 0.93, 7.46], [2.23, 12.82, 1.48], [8.96, 4.16, 8.26], [10.42, 7.15, 6.27], [4.82, 12.1, 4.07], [12.09, 4.2, 2.93], [0.23, 5.12, 11.94], [9.9, 0.88, 6.27], [6.05, 10.38, 7.81], [8.5, 10.71, 10.9], [8.9, 4.19, 4.76], [11.13, 12.69, 1.28], [3.61, 4.61, 7.34], [11.81, 12.69, 10.65], [8.89, 7.47, 9.87], [8.77, 5.64, 1.28], [6.88, 2.41, 2.22], [5.74, 8.54, 2.89], [10.78, 8.35, 2.63], [6.16, 2.68, 5.92], [0.74, 3.21, 8.97], [1.53, 5.18, 2.15], [11.8, 7.17, 13.2], [5.27, 12.5, 10.44], [4.78, 5.34, 3.81], [1.57, 14.08, 10.85], [6.68, 6.63, 6.7]], "Si": [[4.0, 7.52, 3.96], [5.74, 0.47, 1.52], [11.03, 3.74, 13.48], [13.6, 12.52, 5.33], [13.88, 3.1, 10.99], [0.7, 10.55, 9.2], [2.67, 9.33, 12.01], [10.06, 3.1, 6.38], [4.1, 2.73, 10.72], [8.69, 5.68, 6.45], [4.32, 10.77, 9.28], [3.2, 10.83, 1.01], [12.89, 11.8, 8.82], [12.18, 5.78, 6.88], [2.33, 1.66, 9.54], [9.13, 1.9, 2.18], [1.82, 8.9, 1.11], [10.3, 3.89, 1.52], [0.65, 1.41, 12.33], [9.51, 4.96, 12.1], [7.09, 11.69, 9.39], [10.2, 5.59, 9.87], [13.47, 5.61, 1.7], [9.75, 0.51, 3.99], [4.09, 2.28, 13.07], [8.48, 7.1, 12.13], [3.85, 13.88, 2.82], [5.81, 4.97, 12.33], [5.36, 4.83, 5.93], [12.86, 5.17, 13.63], [9.4, 14.13, 0.79], [1.28, 9.29, 5.82], [4.61, 2.53, 7.57], [13.0, 7.89, 2.43], [0.18, 7.84, 4.37], [1.94, 7.33, 2.88], [5.13, 10.69, 2.33], [10.05, 11.72, 9.57], [10.18, 7.37, 0.67], [11.37, 1.62, 12.62], [7.49, 13.14, 1.74], [11.59, 13.34, 3.43]]}}, "density": {"method": "The volume that VASP's r²SCAN+rVV10 gave after the learned potential's quench.", "known_error": "It was about 4% under the measured density in 32 chalcogenide glasses and films.", "g_per_cm3": 3.37}, "thermal_conductivity": {"method": "Calculated by the harmonic theory of Allen and Feldman, in r²SCAN+rVV10 without spin, by our plane-wave PAW DFT code. That relaxed the cell's atoms again at its volume, to 0.003 eV/Å, and found its force constants by perturbation theory, at 300 eV and Γ. They were interpolated to 4×4×4 wavevectors, with the long-ranged forces of the Born charges. A mode's diffusivity sums its couplings to the others by the heat flux, and we gave that sum's delta function a Gaussian's standard deviation of 0.55 meV, which is four spacings of the lower half of the modes. The modes have Bose–Einstein statistics, and the structure is frozen at every temperature. Anharmonicity, the long free paths of sound waves, any electrons' heat and a film's interfaces are left out.", "known_error": "It usually reads low, and it failed its check on changes. For about 35 chalcogenide glasses and films at room temperature, it gave a median of about 0.75 of the measured value, and 0.6 to 1.15 for eight in ten. Most bulk selenides read about 0.7, as did Ge₂Sb₂Te₅, the best-measured film, while one laboratory's films and two Te-rich glasses mostly read high. It followed the changes among bulk Ge–Ga–Se glasses, but among like tellurides it did worse than assuming none. Other temperatures are unchecked, and many such glasses soften or crystallise below 600 K.", "at_300_k_w_per_m_k": 0.202, "along_x_y_and_z_at_300_k_w_per_m_k": [0.27, 0.148, 0.189], "by_temperature_w_per_m_k": {"100 K": 0.158, "150 K": 0.178, "200 K": 0.19, "250 K": 0.198, "300 K": 0.202, "400 K": 0.208, "500 K": 0.211, "600 K": 0.212}}, "dielectric_response": {"method": "Perturbation theory in r²SCAN+rVV10 by our DFT code, on one shifted k-point, with the ions' part from the harmonic modes at Γ. One soft mode can dominate that part in a cell.", "known_error": "These weren't checked against measurements, and defect levels in a quenched cell's gap can inflate them. In 99 chalcogenide cells the electronic constant was a median 6% above that of a method in VASP, and the static one 9%.", "electronic_dielectric_constant": 5.58, "static_dielectric_constant": 7.17, "mean_born_charges_e": {"Se": -1.21, "Si": 1.68}}, "run_times": ["r²SCAN+rVV10 relaxation, perturbation theory with a field and Allen–Feldman sums in our DFT code (100 atoms): 662 s on 16 vCPUs (AMD EPYC)."]}